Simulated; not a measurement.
{"formula": "V4OF11", "space_group": "P1", "property": "electronic permittivity and Born charges", "method": {"name": "HSE06 perturbation theory, with the ions held, on the structure from r²SCAN+U (U = 1 eV on V), in its magnetic order", "program": "dft", "known_error": "In our tests of HSE06 on 15 magnetic insulators, beside four in which it gave no value or didn't finish, the electronic permittivity was typically 6% from the measured one, and no crystal's mean error was much over 10%, except in two compounds of Eu, whose values were 20 and 51% too high."}, "notes": ["The indices and the reflectance, at normal incidence, hold well below the gap and above the vibrations, and the polarisability is by Clausius and Mossotti's relation. A single permittivity is a mean over directions, and the single index and the reflectance follow from the mean electronic permittivity. The principal indices are listed lowest first, and the birefringence is their spread.", "Tensors have x along a and y in the plane of a and b, and a Born tensor is that of the atom at its site's listed position, with a row for each direction of the field. An element's sites are numbered in the structure's order.", "The structure's stability wasn't tested in HSE06.", "The remaining notes are on the crystal's structure and ground state.", "In our tests on five chlorides and bromides, the gap in r²SCAN with a U was up to 1.5 eV too narrow. We have tested no fluoride, whose gap may be several eV too narrow.", "r²SCAN+U can choose the wrong magnetic order, or give one to a crystal that really has none."], "caution": "Some of these results are doubtful; see the notes after them.", "structure": {"cell": {"a": 5.106, "b": 5.336, "c": 7.325, "alpha": 85.84, "beta": 89.45, "gamma": 89.97}, "sites": [["V", "1a", 0, 0, 0], ["V", "1a", 0.0016, 0.0005, 0.502], ["V", "1a", 0.5019, 0.5004, -0.0003], ["V", "1a", 0.5124, 0.5006, 0.4781], ["O", "1a", 0.589, 0.5004, 0.259], ["F", "1a", 0.1208, 0.0021, 0.7541], ["F", "1a", 0.19, 0.3098, 0.4484], ["F", "1a", 0.1886, 0.6907, 0.0507], ["F", "1a", 0.307, 0.8102, 0.4453], ["F", "1a", 0.3135, 0.195, 0.0575], ["F", "1a", 0.3997, 0.4986, 0.7393], ["F", "1a", 0.6859, 0.8058, 0.9397], ["F", "1a", 0.6967, 0.1936, 0.5599], ["F", "1a", 0.8086, 0.6924, 0.5577], ["F", "1a", 0.8103, 0.3082, 0.9456], ["F", "1a", 0.8816, 0.9976, 0.2482]], "relaxed_in": "r²SCAN+U (U = 1 eV on V)", "starting_structure": "a calculated one from the Materials Project"}, "values": {"electronic_permittivity": 2.76, "refractive_index": 1.66, "principal_refractive_indices": [1.601, 1.615, 1.76], "birefringence": 0.159, "reflectance_below_the_gap": 0.062, "electronic_polarisability_Å3_per_formula_unit": 17.5, "electronic_permittivity_tensor": [[2.57, -0.01, -0.03], [-0.01, 2.61, 0.06], [-0.03, 0.06, 3.09]], "born_charges_e": [{"site": "V1", "mean": 3.71, "tensor": [[3.49, -0.41, 0.24], [0.05, 3.76, 0.06], [-0.47, 0.04, 3.87]]}, {"site": "V2", "mean": 3.69, "tensor": [[3.74, 0.26, -0.4], [-0.31, 3.9, 0.11], [0.35, 0.14, 3.42]]}, {"site": "V3", "mean": 3.66, "tensor": [[3.6, 0.33, -0.54], [-0.21, 3.86, -0.01], [-0.01, 0.04, 3.51]]}, {"site": "V4", "mean": 4.05, "tensor": [[3.82, -0.25, 0.33], [0.23, 3.87, 0.12], [-0.55, 0.15, 4.47]]}, {"site": "O", "mean": -1.25, "tensor": [[-0.76, 0.02, 0.12], [0, -0.71, -0.12], [0.29, -0.11, -2.28]]}, {"site": "F1", "mean": -1.36, "tensor": [[-0.62, 0.02, 0.05], [0.02, -0.62, -0.16], [0.07, -0.11, -2.85]]}, {"site": "F2", "mean": -1.22, "tensor": [[-1.55, -0.97, 0.07], [-0.93, -1.57, 0.1], [0.3, 0.28, -0.53]]}, {"site": "F3", "mean": -1.22, "tensor": [[-1.51, 0.9, -0.01], [0.92, -1.57, 0.06], [-0.3, 0.29, -0.58]]}, {"site": "F4", "mean": -1.25, "tensor": [[-1.58, 0.96, 0.07], [1.03, -1.63, -0.06], [0.29, -0.31, -0.53]]}, {"site": "F5", "mean": -1.23, "tensor": [[-1.44, -0.89, 0.06], [-0.9, -1.63, 0.04], [-0.14, -0.2, -0.62]]}, {"site": "F6", "mean": -1.53, "tensor": [[-0.71, 0, 0.03], [-0.01, -0.65, -0.19], [0.13, -0.18, -3.23]]}, {"site": "F7", "mean": -1.22, "tensor": [[-1.41, -0.88, 0.08], [-0.86, -1.59, 0.06], [0.2, 0.26, -0.67]]}, {"site": "F8", "mean": -1.23, "tensor": [[-1.48, 0.9, -0.04], [0.92, -1.55, 0.09], [-0.25, 0.33, -0.66]]}, {"site": "F9", "mean": -1.24, "tensor": [[-1.45, -0.95, -0.07], [-0.95, -1.61, -0.05], [-0.32, -0.29, -0.68]]}, {"site": "F10", "mean": -1.27, "tensor": [[-1.51, 0.93, 0.01], [0.97, -1.62, 0.03], [0.34, -0.24, -0.68]]}, {"site": "F11", "mean": -1.08, "tensor": [[-0.64, 0.02, 0.01], [0.01, -0.65, -0.08], [0.07, -0.08, -1.96]]}]}, "ground_state": {"method": "r²SCAN+U", "program": "dft", "energy_above_hull_meV_per_atom": 2, "magnetic_order": "ferromagnetic"}, "notes_on_the_results": {"notes": ["Where the gap without exact exchange is narrow or closed, as it is here, HSE06's electronic permittivity can be far off."]}, "run_times": {"this_property": ["HSE06 single point (16 atoms, 48 k-points, spin-polarised): 35 min on 16 vCPUs (Intel Xeon).", "HSE06 DFPT permittivity and Born charges with their ground state (16 atoms, 48 k-points, further k-points of its own for the field's response, spin-polarised): 10 min on 32 vCPUs (Intel Xeon).", "Together these used 15 vCPU-hours."]}}